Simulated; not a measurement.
{"formula": "Zn2As2O7", "space_group": "C2/m", "property": "orbital make-up of the electronic states", "method": {"name": "r²SCAN, with Löwdin's projections of the states", "program": "our DFT code", "known_error": "In our tests on 61 crystals, our DFT code and VASP agreed within 0.05 eV on a centre and 1 point on a share nine times in ten, but another choice of orbitals often changes a share by 10 to 60% of itself, and typically moves a centre by 0.1 eV, or by 0.3 for an early metal's d and 0.7 for a metal's p."}, "notes": ["Our DFT code projects the states on free atoms' orbitals, made orthogonal by Löwdin's method, and our own script averages over energy, so counts and shares are approximate.", "A shell's centre is the mean energy of the middle 80% of its filled states, over all its element's atoms, and its marks are the means around their 10% and 90% points. Its count includes its share of the bonds, so a formally empty shell has one too.", "What a shell has below the lowest energy that is counted, as in the 2s bands of N, O and F, is left out, so its count can be short.", "In our tests against measurement (in arXiv:1505.05245 and arXiv:2007.11150), r²SCAN put the d states of Zn and Cd 1.6 to 3.2 eV too high.", "Energies are from the valence-band top, and states are counted down to −12 eV, or −17 for Zn 3d and As 4s. A shell may have gaps between its marks, so its centre is a mean and needn't be a level. Weight in a distant band can pull a mark far out, and the centre too.", "The shares of the highest filled and the lowest empty state are means over any states that are degenerate with them. Those within 0.3 eV can differ, since a flatter band nearby can outweigh that state.", "The remaining notes are on the crystal's structure and ground state.", "The gap in r²SCAN is typically 20 to 30% too narrow, by our tests."], "caution": "Some of these results are doubtful; see the notes after them.", "structure": {"cell": {"a": 6.678, "b": 8.447, "c": 4.794, "beta": 104.77}, "sites": [["Zn", "4g", 0, 0.3079, 0], ["As", "4i", 0.2299, 0, 0.4036], ["O", "2c", 0, 0, 0.5], ["O", "4i", 0.4043, 0, 0.7265], ["O", "8j", 0.2309, 0.1656, 0.2121]], "relaxed_in": "r²SCAN", "starting_structure": "a calculated one from the Materials Project"}, "values": {"filled_shells": {"Zn 3d": {"electrons_per_atom": 9.9, "centre_eV": -4.06, "lower_mark_eV": -5.3, "upper_mark_eV": -2.2}, "As 4s": {"electrons_per_atom": 0.5, "centre_eV": -9.19, "lower_mark_eV": -10.8, "upper_mark_eV": -5.0}, "As 4p": {"electrons_per_atom": 1.2, "centre_eV": -5.34, "lower_mark_eV": -8.1, "upper_mark_eV": -2.5}, "O 2p": {"electrons_per_atom": 5.1, "centre_eV": -2.92, "lower_mark_eV": -6.8, "upper_mark_eV": -0.8}}, "shares_within_0.3_eV_of_the_valence_band_top_percent": {"O 2p": 79, "Zn 3d": 19, "the rest": 1}, "shares_within_0.3_eV_of_the_conduction_band_bottom_percent": {"As 4s": 26, "O 2p": 13, "the rest": 61}, "shares_of_the_highest_filled_state_percent": {"O 2p": 80, "Zn 3d": 19, "the rest": 1}, "shares_of_the_lowest_empty_state_percent": {"As 4s": 26, "O 2p": 9, "the rest": 64}}, "ground_state": {"method": "r²SCAN", "program": "our DFT code", "energy_above_hull_meV_per_atom": 10, "magnetic_order": "none"}, "notes_on_the_results": {"notes": ["The rest of the states lies in shells that aren't named, such as most elements' outer s, or in no orbital, as between the atoms. At the conduction-band bottom it is so large that the named shells are a poor description. Most metals' empty p shells aren't projected on, so their neighbours' counts and shares take in part of that weight.", "The remaining notes are on the crystal's structure and ground state.", "Another structure of this formula, a measured one (COD 2104874) in space group C2/c, lies 10 meV per atom below the crystal."]}, "run_times": {"this_property": ["Our DFT code, r²SCAN single point with density of states (11 atoms, 150 k-points, 1,452-point k-mesh for the density of states): 21 s on 16 vCPUs (AMD EPYC)."]}}